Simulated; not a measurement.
{"formula": "NiCu3", "space_group": "Pmmm", "property": "surface energy and work function", "of": {"face": "(0 1 0)", "terminations": ["NiCu, with 2 Cu at 1.76 Å beneath it as cut", "2 Cu, with NiCu at 1.76 Å beneath it as cut"]}, "method": {"name": "r²SCAN on a slab", "program": "dft", "known_error": "In our r²SCAN tests, work functions were 0.2 eV too low on average and up to 0.7 (37 faces of 16 crystals), and five elements' mean surface energies within 21% of measurement; compounds' are untested."}, "notes": ["The slab has no spin, so any moment that Ni would take up at the face is left out.", "The surface stress is rough: in our test on one face of a metal, it went from 0.8 to 1.9 N/m with the mesh and the thickness.", "The cut breaks 31.6 Cu–Cu (2.51 Å) and 31.6 Ni–Cu (2.49 Å) bonds per nm², for the two new faces together.", "The slab's two sides differ, so its energy and stress are their means, and any pair of numbers is in the order of the terminations.", "The slab is bare and stoichiometric. A learned potential (PET-OMat) chose its cut and starting positions, from which r²SCAN relaxed it, with its middle held. A reconstruction may have been missed, and no other thickness was tried."], "structure": {"cell": {"a": 2.513, "b": 3.518, "c": 5.034}, "sites": [["Ni", "1a", 0, 0, 0], ["Cu", "1c", 0, 0, 0.5], ["Cu", "2t", 0.5, 0.5, 0.2463]], "relaxed_in": "r²SCAN", "starting_structure": "a calculated one from the Alexandria database", "slab": {"atoms": 16, "thickness_A": 14.1, "surface_cell": {"a": 2.51, "b": 5.03, "gamma": 90.0}}}, "values": {"mean_surface_energy_J_per_m2": 2.0, "work_function_eV": [4.82, 4.61], "mean_tensile_surface_stress_averaged_over_directions_N_per_m": 2.2, "outer_atoms_move_out_from_slab_middle_A": [{"Ni": -0.05, "Cu": 0.0}, {"Cu": -0.04}]}, "ground_state": {"method": "r²SCAN", "program": "dft", "energy_above_hull_meV_per_atom": 29, "magnetic_order": "none"}, "run_times": {"this_property": ["The learned potential PET-OMat, first guess at the structure, which DFT may not use (4 atoms): 13 s on 4 vCPUs (AMD EPYC).", "The learned potential PET-OMat, screening and relaxations of candidate slabs, 4 runs (at most 112 atoms): from 18 s (1 face) to 2.3 min (12 faces) on 16 vCPUs, summing to 3.7 min.", "r²SCAN relaxation in a fixed cell, 4 runs (cell with vacuum, 4 steps): from 12 s (12 atoms, 165 k-points) to 28 s (28 atoms, 75 k-points) on 16 vCPUs (AMD EPYC), summing to 87 s.", "r²SCAN single point, 4 runs: from 11 s (8 atoms, 2,288 k-points) to 35 s (28 atoms, 154 k-points, cell with vacuum) on 16 vCPUs (AMD EPYC), summing to 1.7 min.", "r²SCAN single point, 4 runs: from 20 s (4 atoms, 4,576 k-points) to 70 s (12 atoms, 352 k-points, cell with vacuum) on 4 vCPUs (AMD EPYC), summing to 2.7 min.", "Together these used 2.0 vCPU-hours.", "These runs were for 4 cuts of its faces together."]}}